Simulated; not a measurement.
{"step": "cyclo[CCCHCCH(O)CH]* → CHCCCHCCHO*", "face": "Ir(100)", "about": "Part of a network of reactions for the thermal atomic layer deposition of Ir on itself. The slab was cut from the crystal at rev-vdW-DF2's lattice (a = 3.859 Å), and is 7.7 Å thick, with its lowest 60% of atoms held. In rev-vdW-DF2 its surface energy is 22% above that of the lowest face that was tried, (111). In rev-vdW-DF2's tests of this slab with Cl, CO and an adatom, a finer k-mesh than the energies' moved an energy of adsorption by up to 0.009 eV (0.5%), a wider cell (where the site was the same) by 0.02 eV (0.9%), and more held layers by 0.06 eV (3.3%), where the percentages are of those energies' mean size. This face is as it was cut. A real clean Ir(100) takes on a denser, nearly hexagonal top layer, which many adsorbates undo, and which wasn't calculated.", "method": "Plane-wave PAW DFT in our DFT code. rev-vdW-DF2 made the structures and vibrations, from starts that learned potentials proposed, and r²SCAN+rVV10, optB88-vdW and RPBE are single points on those structures. optB88-vdW is close kin to rev-vdW-DF2, so their agreement shows little, and RPBE has no dispersion, so it binds large fragments too weakly. A star marks what is adsorbed. Each fragment is alone in its cell on a clean face, where a film that grows is crowded and rough. Energies are electronic, with no zero-point energy unless they say so. The slab is Ir80, with its lowest 48 atoms held, in a cell of 1.19 nm² by 25 Å, with a dipole correction. Its k-mesh is 2×2 shifted for structures and 3×3 shifted for energies, which are extrapolated from a Gaussian smearing of 0.2 eV. Each energy had a search for lower electronic states. rev-vdW-DF2's also tested for a magnet, and the other methods have spin only where it found one. Wavenumbers are with the slab held still, so by the reduced mass the stretch of a bond to one of its atoms is too low, by up to about half where that atom is much the lighter. Reactants and products are each at their lowest found, and apart, from runs that aren't among those timed here. Atoms count as bonded within 1.22 times the sum of their covalent radii plus 0.1 Å, and hollows of different stacking aren't told apart.", "search": "The learned potential PET-MAD began 18 scans and 40 guesses with the bonds half made, and refined the lowest, which it also tried at 24 other places. Another learned potential climbed from 32 copies of the lowest tops. DFT tried 2 of the lowest paths, and a lower one may exist. Moves between sites and conformers are taken to be faster than the step. One calculator jumped between all these structures, which is the likely cause of any warning on its trajectory's energy.", "known_errors": ["Against 15 barriers of small molecules on Ru, Rh, Ir and NiAl, derived from measurements (three are those of functionals that match molecular beams, one of them RPBE), the mean absolute error was 0.41 eV (46% of the mean size) in rev-vdW-DF2, 0.50 (55%) in r²SCAN+rVV10, 0.35 (39%) in optB88-vdW and 0.16 (18%) in RPBE. On average rev-vdW-DF2 put the 7 from the gas 0.56 eV (77%) too low, the 5 splittings on the surface 0.29 eV (31%) too low and the 3 recombinations 0.28 eV (22%) too high. In rev-vdW-DF2, 29 differences between them of over 0.2 eV (0.87 on average) were 58% off, and 86% had the right sign. So rev-vdW-DF2 missed our pass mark (0.2 eV and 25%, with differences under 50% off and 85% right in sign). RPBE met it. Trends between faces are barely tested. No measured case had a halogen, a precursor or a large ligand, or was on Mo or a silicide.", "A random 162 steps were searched again on PET-MAD alone, about three times as hard and from another seed. In rev-vdW-DF2 its top was over 0.1 eV lower (about 14% of a typical barrier) in 24, and that much higher in 11. Only 10 of the lower ones were converged saddles that lead to the products, and those were at most 0.5 eV lower.", "As a test of the program alone, VASP made r²SCAN+rVV10 single points on the same structures for 1099 steps of smaller fragments without spin. Its barriers differed from our DFT code's by a mean 0.004 eV (0.6% of their mean size), and by at most 0.03."], "outcome": "The top is a saddle that was converged on DFT's forces, with a negative curvature along its mode. DFT relaxations from its two sides gave the structures before and after it. Those could stop at 0.05 eV/Å, so either may be a shelf and no true minimum.", "top_above_the_reactants_eV": {"rev-vdW-DF2": 0.67, "r²SCAN+rVV10": 0.67, "optB88-vdW": 0.61, "RPBE": 0.58, "range": "0.09 eV, 14% of their mean size (0.06 eV without RPBE)"}, "reaction_energy_eV": {"rev-vdW-DF2": -1.77, "r²SCAN+rVV10": -2.07, "optB88-vdW": -1.74, "RPBE": -1.66, "range": "0.41 eV, 23% of their mean size (0.33 eV without RPBE)", "signs": "agree"}, "rates": {"about": "By transition-state theory, at kT/h over the highest in free energy of the top and the two sides, with no tunnelling, diffusion or count of equivalent paths. Where two fragments meet, a constant is per site, and is to be multiplied by both coverages. The adsorbate's atoms vibrate harmonically on a rigid slab, with imaginary modes and those under 50 cm⁻¹ raised to that, which understates the entropy of what is loosely bound.", "°C": [200, 300, 400], "forward": {"rev-vdW-DF2_zero_point_change_to_the_top_eV": -0.07, "rev-vdW-DF2_prefactor_over_the_top_at_300_°C_per_s": "2.5e+13", "log10_rate_constant_per_s": {"rev-vdW-DF2": [6.9, 8.1, 9.0], "r²SCAN+rVV10": [6.9, 8.1, 9.0], "optB88-vdW": [7.6, 8.7, 9.5], "RPBE": [7.8, 8.9, 9.7], "range": [0.9, 0.8, 0.7], "range_without_RPBE": [0.7, 0.6, 0.5]}}, "backward": {"rev-vdW-DF2_zero_point_change_to_the_top_eV": -0.02, "rev-vdW-DF2_prefactor_over_the_top_at_300_°C_per_s": "5.0e+12", "log10_rate_constant_per_s": {"rev-vdW-DF2": [-13.0, -8.5, -5.4], "r²SCAN+rVV10": [-16.3, -11.2, -7.7], "optB88-vdW": [-12.1, -7.8, -4.7], "RPBE": [-10.9, -6.8, -3.9], "range": [5.4, 4.4, 3.8], "range_without_RPBE": [4.2, 3.4, 3.0]}}}, "in_rev-vdW-DF2": {"apart": {"cyclo[CCCHCCH(O)CH]*": "O to 1 Ir; C to 2 Ir (×3); C to 1 Ir (×2)", "CHCCCHCCHO*": "C to 2 Ir (×4); C to 1 Ir (×2); O to 2 Ir"}, "along_the_path": {"before": {"eV_against_the_top_on_the_structures_mesh": -0.66, "parting_C2–C9_Å": 1.56, "bonded": "O to 1 Ir; C to 2 Ir (×3); C to 1 Ir (×2)"}, "top": {"eV_against_the_top_on_the_structures_mesh": 0.0, "parting_C2–C9_Å": 2.13, "bonded": "O to 1 Ir; C to 1 Ir (×3); C to 2 Ir (×2)"}, "after": {"eV_against_the_top_on_the_structures_mesh": -0.48, "parting_C2–C9_Å": 3.54, "bonded": "O to 1 Ir; C to 2 Ir (×4); C to 1 Ir"}}, "at_the_top": {"bonds_to_the_slab_Å": {"O1–Ir(s)": [2.06], "C4–Ir(s)": [2.01], "C5–Ir(s)": [2.12], "C7–Ir(s)": [2.01, 2.22], "C8–Ir(s)": [2.06, 2.22], "C9–Ir(s)": [2.02]}, "own_bonds_Å": {"O1–C2": 1.31, "C2–C4": 1.42, "C4–C5": 1.44, "C5–C7": 1.47, "C7–C8": 1.46, "C8–C9": 1.41}, "bader_charge_e": -0.81, "bader_charges_e": {"O1": -1.03, "C2": 0.71, "C4": -0.18, "C5": -0.05, "C7": -0.19, "C8": -0.19, "C9": -0.17}, "work_function_eV": {"clean": 5.81, "with_it": 5.03}, "d_band_centre_of_the_bonded_atoms_when_clean_eV": -2.02, "largest_move_of_a_slab_atom_Å": 0.27, "wavenumbers_cm-1": "288i 152 213 219 294 338 373 409 453 489 505 536 553 619 715 775 791 847 904 948 959 1096 1161 1207 1260 1285 1409 2958 3075 3085", "structure_Å": "O1 0.00 0.00 2.11; C2 -1.00 0.69 2.61; H3 -1.09 0.60 3.70; C4 -1.63 1.83 2.04; C5 -2.86 2.52 2.25; H6 -3.00 3.48 2.75; C7 -3.93 1.80 1.54; C8 -3.84 0.34 1.52; C9 -2.74 -0.39 2.02; H10 -2.66 -1.20 2.74; Ir(s) 0.34 -0.33 0.11; Ir(s) -2.24 2.43 0.23; Ir(s) -5.20 2.43 0.11; Ir(s) -2.38 -0.43 0.04; Ir(s) -5.16 -0.35 0.09"}}, "run_times": ["a search for a fragment's poses with the learned potential PET-MAD (90 atoms): 800 s on 16 vCPUs (Intel Xeon).", "a search for a step's saddles with the learned potential PET-MAD (90 atoms): 493 s on 16 vCPUs (AMD EPYC).", "rev-vdW-DF2 search for a saddle and its ends in our DFT code, with the learned potential PET-MAD choosing the steps (90 atoms): 1,600 s on 16 vCPUs (Intel Xeon).", "rev-vdW-DF2 relaxation of a slab in our DFT code (80 atoms): 58 s on 16 vCPUs (Intel Xeon).", "rev-vdW-DF2 single point on a slab in our DFT code, with a search for lower electronic states, 3 runs (80 to 90 atoms): 29 to 1,357 s each on 16 vCPUs (AMD EPYC, Intel Xeon).", "r²SCAN+rVV10 single point on a slab in our DFT code, with a search for lower electronic states, 2 runs (80 to 90 atoms): 193 to 564 s each on 16 vCPUs (AMD EPYC).", "optB88-vdW single point on a slab in our DFT code, with a search for lower electronic states, 2 runs (80 to 90 atoms): 49 to 93 s each on 16 vCPUs (AMD EPYC, Intel Xeon).", "RPBE single point on a slab in our DFT code, with a search for lower electronic states, 2 runs (80 to 90 atoms): 56 to 102 s each on 16 vCPUs (AMD EPYC, Intel Xeon).", "searches for saddles and their ends with a learned potential, and not DFT (90 atoms): 22 s on one shared H100.", "rev-vdW-DF2 force constants of an adsorbate by finite differences in our DFT code, 2 runs (90 atoms): 913 to 1,215 s each on 16 vCPUs (Intel Xeon)."]}